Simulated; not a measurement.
{"material": "amorphous Si₃N₄", "defect": "interstitial Ca", "method": "These results are calculated by density functional theory, in the hybrid HSE06 unless a key names another functional. The film is modelled by 6 periodic cells, with no surface, which were chosen from 32 for a low energy, a wide gap and few dangling bonds. First learned NEP potentials quenched them from the melt at about 20 K/ps and a chosen density, with springs against gas molecules, and the learned PET-MAD-S 1.6 annealed those. r²SCAN then aged each by keeping whichever of over 100 local disturbances lowered it, and r²SCAN+rVV10 relaxed it to zero stress. Plain r²SCAN then relaxed its atoms once more. Each site is a random hollow of a cell. The film only relaxes about the defect, and isn't melted or annealed with it, so an impurity that was there during growth may be bonded otherwise. The search can move the defect by a bond or more, and to another place at each charge. Our plane-wave PAW DFT code relaxed each charge at fixed volume and spin, first in r²SCAN (500 eV) from distorted starts and from the neighbouring charges' structures, and then in HSE06 (450 eV) from the best of those, at Γ. Spin–orbit coupling and zero-point motion are left out. Charged cells have Kumagai and Oba's correction, and vertical levels that of Gake et al., both in our own code, with the film's dielectric constants from perturbation theory in r²SCAN, at Γ in one to three of its cells.", "known_error": "In our tests, mostly on vacancies, H and main-group guests in oxides and nitrides, a site's thermodynamic level in HSE06 moved by 0.05 eV in VASP at the same structures (root mean square), by 0.2 in a cell four times as large, and by 0.2 with 60% more starts, which moved a mean of six sites by 0.1. Most hardly moved, and a few by 1 eV or more. Those starts moved HSE06's vertical levels by 0.4 eV, and formation energies in both HSE06 and r²SCAN by 0.2, apart from two sites in Si₃N₄. Where we compared them, HSE06's gaps of such cells lay from about 1.5 eV under measured ones (SiO₂ and AlN) to about 1 over (Nb₂O₅), so whether a level near an edge is in a real film's gap isn't settled.", "check_against_measurements": "We found no measured level of an identified defect in an amorphous nitride. In HSE06, eleven vertical levels in amorphous oxides were 0.9 eV from measured absorption, photoemission and detrapping energies (root mean square), which misses our bar of 0.6, though an absorption also has the attraction that these leave out. The error in a change was 1.2 eV, against 2.1 for predicting none. HSE06's thermodynamic levels in two silicate glasses failed against redox potentials in melts: under 80% of pairs were in order, and changes were worse than predicting none. A melt compensates each charge and these cells don't, and the errors follow the defect's charge, by about 1 eV for each unit.", "definitions": "A level is the Fermi level at which two relaxed charges are equal in energy, whatever barrier lies between them. A vertical level keeps the atoms of its first charge, and has no attraction between electron and hole. Each method's edges are its own highest filled and lowest empty levels of the same cell with nothing added. They can be tail states, and they and the film's own traps can lie on the miscoordinated atoms that a fast quench leaves. U is the level at which a charge gains an electron less that at which it loses one. It is given only at sites where every carrier is on or beside the defect, and the spin on the Ca changes in both steps with no bond between anions made or broken, so its mean needn't be the difference of the mean levels. A carrier counts as spread if under about half of it lies in a sphere of 15 atoms' volume. So small a cell can't hold a shallow, hydrogen-like state. A state with no unpaired electron is spin-restricted. Each method has its own state of each charge, which is the lowest that it found, except that one with a spread carrier has to be 0.7 eV lower to count, and one with a carrier trapped elsewhere 0.5 eV. Charges that weren't tried can be lower, as the film itself can trap further carriers. A bond is any contact within 0.45 Å of the covalent radii's sum that no third atom bridges at over 80°. Formation energies have the Fermi level at the method's own valence edge, and exchange atoms with fcc Ca. They leave out what the glass itself gained, where undoing the defect shows a gain. If the Ca held all the change, its formal valence would be the charge. An atom's spin or share is that in its Voronoi cell.", "charges_tried": ["+2", "+1", "0"], "site": "1 of 6", "place_angstrom": [5.37, 3.3, 3.04], "the_host_cells_atoms_by_number_of_bonds_in_r2scan": {"N": {"2": 2, "3": 59, "4": 3}, "Si": {"4": 47, "5": 1}}, "structure_before_relaxing_made_from_the_r2scan_host": {"lattice_angstrom": [[10.575, -0.064, 0.261], [-0.064, 10.598, 0.263], [0.263, 0.264, 11.013]], "positions_angstrom": {"N1": [5.86, 10.84, 11.1], "N2": [1.04, 10.21, 10.11], "N3": [1.37, 6.85, 0.72], "N4": [6.43, 2.37, 1.78], "N5": [6.8, 9.66, 8.43], "N6": [8.39, 6.2, 10.45], "N7": [9.11, 1.7, 3.11], "N8": [3.41, 5.21, 10.64], "N9": [2.42, 2.71, 6.55], "N10": [6.67, 8.37, 11.04], "N11": [2.14, 8.82, 8.37], "N12": [4.31, 4.57, 7.54], "N13": [10.57, 7.93, 3.21], "N14": [2.46, 6.14, 8.75], "N15": [5.8, 4.85, 0.33], "N16": [7.61, 4.13, 3.67], "N17": [10.26, 10.36, 1.89], "N18": [6.0, 1.8, 7.98], "N19": [4.03, 0.7, 6.29], "N20": [7.78, 2.88, 6.27], "N21": [1.61, 2.52, 3.01], "N22": [7.38, 2.46, 10.07], "N23": [0.66, 5.0, 5.82], "N24": [8.38, 9.47, 3.97], "N25": [6.26, 0.21, 5.34], "N26": [8.85, 6.24, 7.53], "N27": [10.48, 2.3, 5.57], "N28": [8.78, 1.52, 8.12], "N29": [8.35, 6.68, 4.36], "N30": [3.2, 0.76, 8.81], "N31": [2.04, 1.33, 0.42], "N32": [7.31, 10.53, 1.84], "N33": [10.16, 8.44, 5.83], "N34": [1.06, 0.19, 6.83], "N35": [1.49, 5.61, 3.24], "N36": [4.04, 6.52, 1.69], "N37": [0.43, 5.0, 10.42], "N38": [5.37, 7.15, 4.33], "N39": [10.44, 2.09, 10.45], "N40": [3.53, 3.65, 1.97], "N41": [6.86, 6.54, 2.11], "N42": [10.54, 3.8, 8.13], "N43": [7.3, 8.27, 6.18], "N44": [0.49, 6.99, 7.58], "N45": [6.46, 5.39, 5.93], "N46": [9.54, 5.72, 2.01], "N47": [3.12, 4.54, 4.73], "N48": [3.68, 8.89, 10.78], "N49": [2.29, 3.32, 9.22], "N50": [8.63, 10.54, 10.34], "N51": [7.07, 4.43, 8.45], "N52": [9.64, 9.11, 8.41], "N53": [4.94, 8.86, 2.1], "N54": [4.69, 2.59, 10.42], "N55": [8.99, 0.14, 5.95], "N56": [4.15, 0.78, 2.23], "N57": [5.3, 2.98, 5.49], "N58": [2.66, 7.0, 5.89], "N59": [3.76, 9.32, 4.57], "N60": [6.28, 6.78, 8.38], "N61": [2.3, 9.06, 2.24], "N62": [4.75, 8.52, 6.75], "N63": [8.3, 3.71, 0.99], "N64": [0.56, 10.64, 4.13], "Si65": [5.8, 1.62, 9.67], "Si66": [0.72, 9.53, 2.73], "Si67": [7.63, 9.87, 5.49], "Si68": [2.42, 4.09, 3.21], "Si69": [3.72, 9.75, 2.94], "Si70": [4.95, 8.96, 0.35], "Si71": [2.12, 7.3, 7.59], "Si72": [2.7, 9.78, 9.67], "Si73": [0.77, 0.85, 11.01], "Si74": [4.17, 4.9, 0.93], "Si75": [7.39, 2.81, 8.03], "Si76": [10.58, 10.13, 5.98], "Si77": [6.89, 6.89, 5.23], "Si78": [8.92, 1.62, 9.87], "Si79": [9.34, 8.07, 4.35], "Si80": [0.84, 3.38, 6.35], "Si81": [9.26, 5.02, 0.46], "Si82": [5.87, 5.29, 7.54], "Si83": [10.4, 5.42, 7.49], "Si84": [5.35, 7.23, 2.63], "Si85": [7.79, 5.95, 8.82], "Si86": [7.97, 2.89, 2.5], "Si87": [0.63, 3.56, 9.45], "Si88": [6.81, 3.87, 5.22], "Si89": [6.26, 8.34, 7.6], "Si90": [1.91, 5.74, 4.95], "Si91": [9.7, 7.76, 7.34], "Si92": [5.56, 1.5, 6.33], "Si93": [8.32, 10.19, 8.65], "Si94": [6.71, 3.36, 0.37], "Si95": [8.81, 0.06, 2.5], "Si96": [3.34, 4.7, 8.97], "Si97": [7.46, 9.94, 11.36], "Si98": [8.1, 5.7, 3.0], "Si99": [3.16, 2.06, 9.98], "Si100": [0.45, 6.52, 2.19], "Si101": [6.74, 6.39, 0.4], "Si102": [1.89, 6.0, 10.43], "Si103": [9.05, 1.78, 6.37], "Si104": [2.88, 2.01, 1.82], "Si105": [3.81, 3.69, 6.05], "Si106": [0.2, 1.76, 3.68], "Si107": [4.66, 10.0, 5.84], "Si108": [2.61, 1.06, 7.12], "Si109": [0.65, 9.73, 8.48], "Si110": [2.79, 7.73, 1.17], "Si111": [4.08, 7.78, 5.33], "Si112": [5.81, 0.81, 1.54], "Ca113": [5.37, 3.3, 3.04]}}, "gap_in_hse06_ev": 4.44, "gap_in_r2scan_ev": 3.48, "levels": [{"charges": "+2/+1", "above_valence_edge_in_hse06_ev": 2.43, "below_conduction_edge_in_hse06_ev": 2.01, "above_valence_edge_in_r2scan_ev": 1.69, "notes_on_hse06": ["Here a carrier lies mainly on the film's atoms beyond the defect's first neighbours at charge +1, in a trap that the film has anyway or that the defect made."]}, {"charges": "+1/0", "above_valence_edge_in_hse06_ev": 2.09, "below_conduction_edge_in_hse06_ev": 2.35, "above_valence_edge_in_r2scan_ev": 1.53, "notes_on_hse06": ["Here a carrier lies mainly on the film's atoms beyond the defect's first neighbours at charge +1, in a trap that the film has anyway or that the defect made."]}, {"charges": "+2/0", "above_valence_edge_in_hse06_ev": 2.26, "below_conduction_edge_in_hse06_ev": 2.18, "above_valence_edge_in_r2scan_ev": 1.61}], "vertical_levels": [{"from_charge": "0", "to_charge": "+1", "above_valence_edge_in_hse06_ev": 0.86, "below_conduction_edge_in_hse06_ev": 3.57}], "states_in_hse06": [{"charge": "+2", "unpaired_electrons": 0, "lowest_of_the_charges_tried_at_fermi_levels": "below 2.26 eV", "formation_energy_in_r2scan_ev": -3.65, "correction_included_in_hse06_ev": 1.37, "bonds_of_the_added_Ca": "N at 2.23, N at 2.27, N at 2.29, N at 2.48, N at 2.76, N at 2.80 Å", "unpaired_electrons_tried_in_either_method": [0], "starts": {"HSE06": 1, "r²SCAN": 7}, "largest_force_ev_per_angstrom": 0.037, "relaxed_positions_of_atoms_that_moved_over_0.15_angstrom": {"N57": [5.36, 3.03, 5.62], "Si88": [6.92, 3.93, 5.36], "Ca113": [5.0, 2.85, 3.42]}}, {"charge": "+1", "unpaired_electrons": 1, "carriers": "some trapped elsewhere in the film", "formation_energy_in_r2scan_ev": -1.96, "correction_included_in_hse06_ev": 0.5, "bonds_of_the_added_Ca": "N at 2.25, N at 2.28, N at 2.30, N at 2.38 Å", "atoms_with_most_spin": [{"atom": "Si112", "spin": 0.51, "from_the_added_atom_angstrom": 2.9, "bonds": "N at 1.73, N at 1.76, N at 1.90 Å"}, {"atom": "N56", "spin": 0.11, "from_the_added_atom_angstrom": 2.2, "bonds": "Si at 1.68, Si at 1.70, Ca at 2.25 Å"}], "unpaired_electrons_tried_in_either_method": [1], "starts": {"HSE06": 2, "r²SCAN": 13}, "largest_force_ev_per_angstrom": 0.021, "relaxed_positions_of_atoms_that_moved_over_0.15_angstrom": {"N21": [1.41, 2.64, 2.93], "N32": [7.58, 10.39, 1.64], "N50": [8.68, 10.51, 10.2], "N56": [3.71, 0.86, 2.42], "Si93": [8.37, 10.23, 8.5], "Si97": [7.53, 9.85, 11.19], "Si104": [2.63, 1.99, 1.78], "Si112": [6.11, 0.54, 1.61], "Ca113": [4.94, 2.45, 3.42]}}, {"charge": "0", "unpaired_electrons": 0, "carriers": "on or beside the defect", "lowest_of_the_charges_tried_at_fermi_levels": "above 2.26 eV", "formation_energy_in_r2scan_ev": -0.43, "bonds_of_the_added_Ca": "N at 2.22, N at 2.32, N at 2.33, N at 2.48, Si at 2.68 Å", "unpaired_electrons_tried_in_either_method": [0, 2], "starts": {"HSE06": 1, "r²SCAN": 19}, "largest_force_ev_per_angstrom": 0.041, "relaxed_positions_of_atoms_that_moved_over_0.15_angstrom": {"N17": [10.39, 10.42, 1.91], "N21": [1.3, 2.73, 2.91], "N31": [1.95, 1.41, 0.31], "N32": [7.64, 10.38, 1.62], "N50": [8.68, 10.5, 10.17], "N56": [3.35, 0.82, 2.6], "Si93": [8.37, 10.22, 8.47], "Si97": [7.53, 9.86, 11.17], "Si104": [2.51, 2.01, 1.82], "Si112": [6.16, 0.5, 1.75], "Ca113": [4.9, 2.18, 3.42]}}]}